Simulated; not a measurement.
{"formula": "FeN", "space_group": "F-43m", "property": "a calculation that gave no result", "of": {"calculation": "magnetocrystalline anisotropy", "settings": {"functional": "r2SCAN", "self-consistent": false}}, "method": {"name": "magnetocrystalline anisotropy, for the crystal as relaxed in r²SCAN", "program": "dft"}, "notes": ["The remaining notes are on the crystal's structure and ground state.", "r²SCAN can choose the wrong magnetic order, or give one to a crystal that really has none."], "caution": "The crystal's structure or ground state is in some doubt; see the notes after the results.", "structure": {"cell": {"a": 4.44}, "sites": [["Fe", "4a", 0, 0, 0], ["N", "4c", 0.25, 0.25, 0.25]], "relaxed_in": "r²SCAN", "starting_structure": "a measured one from the Crystallography Open Database"}, "ground_state": {"method": "r²SCAN", "program": "dft", "energy_above_hull_meV_per_atom": 0, "magnetic_order": "antiferromagnetic"}, "notes_on_the_results": {"notes": ["The anisotropy is not settled, since spin–orbit coupling cants the spins or mixes the levels too strongly for second variation to hold. Second variation gives K = −0.49 MJ/m³, which isn't given as a value. Spin–orbit coupling is added to the collinear state by second variation. In r²SCAN the spin moments within atomic spheres are Fe ±3.17 μB. Without spin–orbit coupling, and on a rough k-mesh, the gap is about 0.1 eV. The finest k-mesh has 1,728 points, with 60 empty bands and a smearing of 0.05 eV.", "The remaining notes are on the crystal's structure and ground state.", "Its volume ends 10% larger than in the measured structure from which it began, which is beyond the usual error.", "Calculated moments can open a gap as narrow as this crystal's in one that is really a metal, as r²SCAN's do in TaSe₂, though a real gap may also be wider."]}, "run_times": {"this_calculation": ["r²SCAN single point with force-theorem magnetic anisotropy (8 atoms, 6×6×6 k-mesh, spin-polarised): 49 s on 4 vCPUs (Intel Xeon).", "r²SCAN single point with force-theorem magnetic anisotropy (8 atoms, 6×6×6 k-mesh, 12×12×12 k-mesh for the non-self-consistent bands, spin-polarised): 20 s on 16 vCPUs (AMD EPYC).", "pymatgen, Ewald sums of magnetic dipoles: 1 s on 4 vCPUs (AMD EPYC).", "Together these used 8.7 vCPU-minutes."]}}